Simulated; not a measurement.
{"formula": "La3YMn4Si4", "space_group": "P4mm", "property": "magnetic ground state among collinear orders", "method": {"name": "r²SCAN", "program": "dft", "known_error": "On metals of V to Ni other than oxides and halides in our tests, it told rightly whether a magnet has a net moment or is an antiferromagnet in 82 of 96, made strong magnets' net moments 14% too large on average, and gave moments to 13 of 22 that have no magnetic order. Its competing phases and elements may have used any of our builds. Put on one zero, their energies agreed within 0.13 meV per atom in nine of ten, but about one magnetic run in fifty ended in another state."}, "notes": ["The moments are spins alone, and a site's is that within a sphere whose radius is about 0.4 of its atom's shortest bond.", "A label such as Mn1 counts that element's sites, in the structure's order.", "Plain r²SCAN's moments in the antiferromagnetic metals that we tested were about right where the measured ones are large, but 1 to 2 μB too high where those are about 2 μB or less. Plain r²SCAN also gives moments, small or large, to many metals that have no magnetic order.", "r²SCAN's large moments on Mn made several metals' volumes over 5% too large in our tests."], "caution": "Some of these results are doubtful; see the notes after them.", "values": {"magnetic_order": "antiferromagnetic", "kind_of_order_is_decided_in_this_method": true, "net_moment_μB_per_formula_unit": 0.0, "site_moments_μB": {"Mn1": [3.63, -3.63], "Mn2": [3.6, -3.6]}, "list_of_orders": [{"order": "the ground state's order (spins opposed in all of the Mn1–Mn1 pairs at 2.94 Å, all of the Mn2–Mn2 pairs at 2.94 Å, all of the Mn1–Mn2 pairs at 7.29 Å and none at 7.67 Å)", "energy_meV_per_magnetic_atom": -216}, {"order": "spins opposed in all of the Mn1–Mn1 pairs at 2.94 Å, all of the Mn2–Mn2 pairs at 2.94 Å, all of the Mn1–Mn2 pairs at 7.29 Å and all at 7.67 Å", "energy_meV_per_magnetic_atom": -203}, {"order": "spins opposed in all of the Mn1–Mn1 pairs at 2.94 Å, all of the Mn2–Mn2 pairs at 2.94 Å, none of the Mn1–Mn2 pairs at 7.29 Å and none at 7.67 Å", "energy_meV_per_magnetic_atom": -195}, {"order": "parallel spins", "energy_meV_per_magnetic_atom": 0}]}, "structure": {"cell": {"a": 4.152, "c": 14.966}, "sites": [["La", "1a", 0, 0, 0], ["La", "1a", 0, 0, 0.4902], ["La", "1b", 0.5, 0.5, 0.6641], ["Y", "1b", 0.5, 0.5, 0.1613], ["Mn", "2c", 0.5, 0, 0.3203], ["Mn", "2c", 0.5, 0, 0.8331], ["Si", "1a", 0, 0, 0.2187], ["Si", "1a", 0, 0, 0.7348], ["Si", "1b", 0.5, 0.5, 0.419], ["Si", "1b", 0.5, 0.5, 0.9324]], "relaxed_in": "r²SCAN", "starting_structure": "a calculated one from the Materials Project"}, "ground_state": {"method": "r²SCAN", "program": "dft", "energy_above_hull_meV_per_atom": 10}, "notes_on_the_results": {"notes": ["By their coarse meshes of k-points, the list's energies can be several meV off.", "Spins are opposed in all of the Mn1–Mn1 pairs at 2.94 Å and in all of the Mn2–Mn2 pairs at 2.94 Å.", "This is the lowest state found from 29 collinear starts. The list's distances and energies, per Mn, are from rougher runs with fewer k-points, on one structure close to the final one. With the two compared states relaxed and with the full k-points, this state lies 173 meV per Mn below parallel spins. The list leaves out further states, from −111 up."]}}